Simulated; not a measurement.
{"formula": "Zr2RhAs", "space_group": "P2_1/m", "property": "orbital make-up of the electronic states", "method": {"name": "r²SCAN, with Löwdin's projections of the states", "program": "our DFT code", "known_error": "In our tests on 61 crystals, our DFT code and VASP agreed within 0.05 eV on a centre and 1 point on a share nine times in ten, but another choice of orbitals often changes a share by 10 to 60% of itself, and typically moves a centre by 0.1 eV, or by 0.3 for an early metal's d and 0.7 for a metal's p."}, "notes": ["Our DFT code projects the states on free atoms' orbitals, made orthogonal by Löwdin's method, and our own script averages over energy, so counts and shares are approximate.", "A shell's centre is the mean energy of the middle 80% of its filled states, over all its element's atoms, and its marks are the means around their 10% and 90% points. Its count includes its share of the bonds, so a formally empty shell has one too.", "Energies are from the Fermi level, and states are counted down to −12 eV, or −17 for Zr 4d, As 4s and As 4p. A shell may have gaps between its marks, so its centre is a mean and needn't be a level. Weight in a distant band can pull a mark far out, and the centre too.", "Densities of states are of both spins, and are converged to about 5%, except beside narrow peaks and in dips. Those at the Fermi level are averaged over about 0.1 eV, so beside a steep edge they take in its tail.", "The rest of the states lies in shells that aren't named, such as most elements' outer s, or in no orbital, as between the atoms. Most metals' empty p shells aren't projected on, so their neighbours' counts and shares take in part of that weight."], "structure": {"cell": {"a": 5.432, "b": 3.87, "c": 7.664, "beta": 110.6}, "sites": [["Zr", "2e", 0.2, 0.25, 0.4185], ["Zr", "2e", 0.7303, 0.25, 0.9368], ["Rh", "2e", 0.1313, 0.25, 0.7987], ["As", "2e", 0.6224, 0.25, 0.2986]], "relaxed_in": "r²SCAN", "starting_structure": "a calculated one from the Alexandria database"}, "values": {"filled_shells": {"Zr 4d": {"electrons_per_atom": 3.0, "centre_eV": -2.31, "lower_mark_eV": -5.5, "upper_mark_eV": -0.3}, "Rh 4d": {"electrons_per_atom": 8.2, "centre_eV": -3.05, "lower_mark_eV": -4.6, "upper_mark_eV": -1.5}, "As 4s": {"electrons_per_atom": 1.5, "centre_eV": -11.95, "lower_mark_eV": -12.3, "upper_mark_eV": -8.1}, "As 4p": {"electrons_per_atom": 3.8, "centre_eV": -4.04, "lower_mark_eV": -5.6, "upper_mark_eV": -1.2}}, "states_at_the_fermi_level_per_eV_per_atom": 0.71, "mean_states_per_eV_per_atom_in_ranges_from_the_fermi_level": {"−1.5 to 0 eV": 0.66, "−0.3 to 0 eV": 0.84, "0 to 0.3 eV": 0.57, "0 to 1.5 eV": 0.6}, "shares_at_the_fermi_level_percent": {"Zr 4d": 70, "Rh 4d": 11, "As 4p": 5, "As 4s": 1, "the rest": 13}, "states_at_the_fermi_level_per_eV_per_atom_of_its_element": {"Zr 4d": 0.99, "Rh 4d": 0.31, "As 4s": 0.016, "As 4p": 0.15}}, "ground_state": {"method": "r²SCAN", "program": "our DFT code", "energy_above_hull_meV_per_atom": 65, "magnetic_order": "none"}, "notes_on_the_results": {"notes": ["Within 1.5 eV of the Fermi level the density of states, per eV and atom and averaged over about 0.1 eV, is highest (0.87) at −0.15 eV. Within 1.5 eV of the Fermi level it is lowest (0.42) at +0.70 eV."]}, "run_times": {"this_property": ["Our DFT code, r²SCAN single point with density of states (8 atoms, 315 k-points, 1,989-point k-mesh for the density of states): 29 s on 16 vCPUs (AMD EPYC)."]}}